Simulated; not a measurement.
{"formula": "TiFeNi6", "space_group": "P4/mmm", "property": "magnetic ground state among collinear orders", "method": {"name": "r²SCAN", "program": "dft", "known_error": "On metals of V to Ni other than oxides and halides in our tests, it told rightly whether a magnet has a net moment or is an antiferromagnet in 82 of 96, made strong magnets' net moments 14% too large on average, and gave moments to 13 of 22 that have no magnetic order. Its competing phases and elements may have used one too. Put on one zero, their energies agreed within 0.13 meV per atom in nine of ten, but about one magnetic run in fifty ended in another state."}, "notes": ["The moments are spins alone, and a site's is that within a sphere whose radius is about 0.4 of its atom's shortest bond.", "A label such as Ni1 counts that element's sites, in the structure's order.", "Moments that are too large can reverse the polarisation's sign, as they do in iron.", "r²SCAN puts the magnetic metals Cr, Fe and Co too low in energy beside many of their compounds, so one that has been made can seem unstable, most of all where that element is among its competing phases.", "In our tests r²SCAN made most magnetic metals' net moments too large, a few by over half. A weak moment can be several times too large, and even a large one may not be real."], "caution": "Some of these results are doubtful; see the notes after them.", "structure": {"cell": {"a": 5.018, "c": 3.536}, "sites": [["Ti", "1a", 0, 0, 0], ["Fe", "1c", 0.5, 0.5, 0], ["Ni", "2f", 0, 0.5, 0], ["Ni", "4k", 0.2528, 0.2528, 0.5]], "relaxed_in": "r²SCAN", "starting_structure": "a calculated one from the Alexandria database"}, "values": {"magnetic_order": "ferromagnetic", "kind_of_order_is_decided_in_this_method": true, "net_moment_μB_per_formula_unit": 5.28, "magnetisation_T": 0.69, "site_moments_μB": {"Ti": -0.15, "Fe": 3.3, "Ni1": 0.43, "Ni2": 0.42}, "spin_polarisation_at_fermi_level_percent": -69, "list_of_orders": [{"order": "parallel spins", "energy_meV_per_magnetic_atom": 0}, {"order": "spins opposed in none of the Fe–Fe pairs at 3.54 Å and 1/4 at 5.02 Å", "energy_meV_per_magnetic_atom": 42}, {"order": "spins opposed in none of the Fe–Fe pairs at 3.54 Å and half at 5.02 Å", "energy_meV_per_magnetic_atom": 111}, {"order": "spins opposed in none of the Fe–Fe pairs at 3.54 Å and all at 5.02 Å", "energy_meV_per_magnetic_atom": 172}, {"order": "spins opposed in all of the Fe–Fe pairs at 3.54 Å and none at 5.02 Å", "energy_meV_per_magnetic_atom": 223}]}, "ground_state": {"method": "r²SCAN", "program": "dft", "energy_above_hull_meV_per_atom": 36}, "notes_on_the_results": {"notes": ["By their coarse meshes of k-points, the list's energies can be several meV off.", "The polarisation is averaged over about 0.1 eV, and is negative since it favours the minority spin.", "This is the lowest state found from ten collinear starts. The list's distances and energies, per Fe, are from rougher runs with fewer k-points, on the structure relaxed from parallel spins. With the two compared states relaxed and with the full k-points, the best other state of short period lies 109 meV per Fe higher. An order that turns over less often, as with two layers up and two down, lies closer to parallel spins, at +41 meV per Fe with the full k-points, but isn't counted as the best other state. The list leaves out further states, from +172 up."]}}